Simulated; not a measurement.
{"formula": "LiNbO3", "space_group": "Amm2", "property": "band gap", "method": {"name": "HSE06, without phonons or spin–orbit coupling, but for the values that name the coupling", "program": "dft", "known_error": "In our tests on 25 oxides of early transition metals to which it gave 2 to 4 eV, HSE06 missed the measured gap, mostly an edge of absorption, by 0.4 eV on average, and was usually too wide."}, "notes": ["Coordinates of k are in the reciprocal axes of the conventional cell."], "values": {"band_gap_eV": 3.49, "gap_type": "indirect", "valence_top_at": "zone-boundary point k = (0.5, 0, 0)", "conduction_bottom_at": "Γ", "least_direct_gap_eV": 3.96, "least_direct_gap_at": "Γ", "band_gap_with_spin_orbit_eV": 3.49}, "measured": ["Measured on LiNbO3 (R3c): band gap 4.0 eV (approximate value).", "Measured on LiNbO3 (R3c): optical gap 3.79 eV.", "Measured on LiNbO3 (R3c): optical gap 3.78 eV.", "Measured on LiNbO3 (R3c): smallest direct gap 4.0 eV (single crystal, 298 K, direct transition).", "Measured on LiNbO3 (R3c): smallest direct gap 4.3 eV (single crystal, 298 K, direct transition).", "Measured on LiNbO3 (R3c): smallest direct gap 3.8 eV (single crystal, optical absorption)."], "structure": {"cell": {"a": 3.881, "b": 7.664, "c": 8.049}, "sites": [["Li", "2a", 0, 0, -0.0022], ["Li", "2a", 0, 0, 0.5], ["Nb", "4e", 0.5, 0.2438, 0.6594], ["O", "2b", 0.5, 0, 0.1682], ["O", "2b", 0.5, 0, 0.5712], ["O", "4d", 0, 0.2478, 0.6114], ["O", "4e", 0.5, 0.1931, 0.877]], "relaxed_in": "r²SCAN", "starting_structure": "a calculated one from the Alexandria database"}, "ground_state": {"method": "r²SCAN", "program": "dft", "energy_above_hull_meV_per_atom": 81, "band_gap_eV": 2.53, "magnetic_order": "none"}, "notes_on_the_results": {"notes": ["Spin–orbit coupling doesn't change the gap in r²SCAN on this structure, and so is taken not to change HSE06's.", "The remaining notes are on the crystal's structure and ground state.", "The crystal lies 81 meV per atom above another structure of this formula, a measured one (COD 2101175) in space group R3c."]}, "run_times": {"this_property": ["HSE06 single point with band energies (10 atoms, 90 k-points, bands at 5 k-points): 15 s on 16 vCPUs (AMD EPYC).", "r²SCAN+SOC single point with band energies (10 atoms, 72 k-points, with a search for the band edges over many further k-points): 12 s on 16 vCPUs (AMD EPYC).", "Together these used 7.2 vCPU-minutes.", "Of these, the runs added for a study of the band edges with spin–orbit coupling (methods run: r²SCAN+SOC) used 3.2 vCPU-minutes.", "A calculation may also rest on runs that weren't added for it."]}}